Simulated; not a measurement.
{"formula": "V2CoGe", "space_group": "P2_1/m", "property": "electric field gradients and quadrupole couplings", "method": {"name": "r²SCAN", "program": "dft", "known_error": "In our tests on 74 crystals, none a known magnet or with a U, 83 quadrupole couplings lay typically 10% from the measured ones, but small ones can be far off, and in four salts with nearly degenerate d orbitals Fe's Mössbauer splittings were mostly 1.6 to 3 times too large."}, "notes": ["The gradients are for atoms at rest. Vzz is the tensor's principal value of largest size. A coupling is the size of eQVzz/h, for the isotope's tabulated quadrupole moment Q (Stone, IAEA, INDC(NDS)-0833, 2021). A site's number counts its element's sites in the structure's order.", "The gradients are those of the magnetic state, whose order, uneven filling of the orbitals or slight distortion can give a site a gradient or an asymmetry that the structure's symmetry forbids. Where it makes a site's atoms differ, the largest is given. An NQR line leaves out the hyperfine field of that order, which would split it.", "The remaining notes are on the crystal's structure and ground state.", "r²SCAN puts the magnetic metals Cr, Fe and Co too low in energy beside many of their compounds, so one that has been made can seem unstable, most of all where that element is among its competing phases.", "r²SCAN can give a metal moments that are too large, or that the real one lacks, and can choose the wrong order."], "caution": "Some of these results are doubtful; see the notes after them.", "values": {"sites": {"V1": {"Vzz_1e21_V_per_m2": 2.87, "asymmetry": 0.82, "Vzz_axis": "at 36° to its shortest bond (to Co)", "isotope": "51V", "quadrupole_coupling_size_MHz": 3.61, "highest_NQR_line_MHz": 0.719}, "V2": {"Vzz_1e21_V_per_m2": -3.02, "asymmetry": 0.89, "Vzz_axis": "at 90° to its shortest bond (to Ge)", "isotope": "51V", "quadrupole_coupling_size_MHz": 3.8, "highest_NQR_line_MHz": 0.745}, "Co": {"Vzz_1e21_V_per_m2": -2.96, "asymmetry": 0.71, "isotope": "59Co", "quadrupole_coupling_size_MHz": 30.1, "highest_NQR_line_MHz": 6.1}, "Ge": {"Vzz_1e21_V_per_m2": 4.5, "asymmetry": 0.43, "isotope": "73Ge", "quadrupole_coupling_size_MHz": 21.3, "highest_NQR_line_MHz": 3.5}}}, "structure": {"cell": {"a": 5.217, "b": 4.199, "c": 5.139, "beta": 115.42}, "sites": [["V", "2e", 0.1293, 0.25, 0.358], ["V", "2e", 0.6332, 0.25, 0.3451], ["Co", "2e", 0.164, 0.25, 0.8384], ["Ge", "2e", 0.6784, 0.25, 0.8551]], "relaxed_in": "r²SCAN", "starting_structure": "a calculated one from the Alexandria database"}, "ground_state": {"method": "r²SCAN", "program": "dft", "energy_above_hull_meV_per_atom": 58, "magnetic_order": "antiferromagnetic"}, "notes_on_the_results": {"notes": ["By Löwdin's projections, V1's d orbitals hold 4.01 electrons, and dxy + dx²−y² − (dxz + dyz)/2 − dz² is +0.14, with z along the axis of Vzz; V2's d orbitals hold 4.07 electrons, and dxy + dx²−y² − (dxz + dyz)/2 − dz² is −0.09, with z along the axis of Vzz. These counts move charge from anions to cations, so they compare only between sites with like neighbours, and to about 0.03 electron. A positive imbalance makes Vzz more positive, but uneven p orbitals, which aren't counted, often outweigh it.", "At Co and Ge, a coarser mesh of k-points may change the gradient by up to a quarter, or by 0.04 × 10²¹ V/m² where it is small.", "Where the asymmetry is near 1, Vzz's sign and axis say little."]}, "run_times": {"this_property": ["r²SCAN single point with electric field gradients, 2 runs (16 atoms, spin-polarised): 66 s (448 k-points) and 5.0 min (972 k-points) on 16 vCPUs (AMD EPYC).", "r²SCAN single point (16 atoms, 420 k-points, spin-polarised): 2.0 min on 16 vCPUs (AMD EPYC).", "Together these used 2.1 vCPU-hours."]}}